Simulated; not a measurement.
{"formula": "Na3Cd2AsO6", "space_group": "C2/m", "property": "point defect", "of": {"defect": "Cd vacancy"}, "method": {"name": "HSE06 supercell at one k-point, with the atoms held where r²SCAN left them after a search in PBEsol, and corrected for its size", "program": "VASP 6.6.1, with our DFT code for the band gap and the permittivities, and pydefect 0.10.1 for the correction", "known_error": "This sort of defect wasn't checked systematically, but donors' levels deeper than 0.1 eV were 0.3 eV from measured ones on average, and anion vacancies' 0.5 eV; it binds localised holes less deeply than our study in r²SCAN, by up to 2 eV in the widest gaps."}, "notes": ["Charges from +2 to −2 were calculated, in a supercell of 72 atoms whose images lie 9.6 Å apart. There, at one mean-value k-point, away from Γ, VASP relaxed 35 defect structures with PBEsol, and then, with r²SCAN, the best at each charge that the defect held. A relaxation stops, often at its first step in the second functional, once it is predicted to gain under 4 meV more in the first or 8 meV in the second, and that gain is counted. One that runs out of steps may have up to 50 meV left. The size correction (after Kumagai and Oba) uses a static permittivity of 8.1 to 16.6 by axis.", "At a charge of 0 or above, the vacancy's holes can bond the anions around it in many ways. So further starting structures brought those anions together, or moved one towards the empty site. The most promising new structures, if any, were also relaxed in r²SCAN, and count where it finds them clearly lower. A still lower one isn't ruled out.", "Only the nearest neighbours are listed, so longer bonds may be left out.", "The remaining notes are on the crystal's structure and ground state.", "The gap of an oxide of Zn, Cd, In or tetravalent Sn in r²SCAN is often half the real one."], "caution": "Some of these results are doubtful; see the notes after them.", "structure": {"cell": {"a": 5.585, "b": 9.633, "c": 5.664, "beta": 110.02}, "sites": [["Na", "2a", 0, 0, 0], ["Na", "4g", 0, 0.3356, 0], ["Cd", "4h", 0, 0.1672, 0.5], ["As", "2d", 0, 0.5, 0.5], ["O", "4i", 0.2926, 0, 0.6979], ["O", "8j", 0.2076, 0.3612, 0.7089]], "relaxed_in": "r²SCAN", "starting_structure": "a calculated one from the Open Quantum Materials Database"}, "values": {"host_band_gap_eV": 2.97, "stable_charges": null, "transition_levels": [{"charges": "+1/-1", "above_valence_band_eV": null, "below_conduction_band_eV": null}, {"charges": "-1/-2", "above_valence_band_eV": 1.25, "below_conduction_band_eV": 1.72}]}, "ground_state": {"method": "r²SCAN", "program": "our DFT code", "energy_above_hull_meV_per_atom": 96, "magnetic_order": "none"}, "notes_on_the_results": {"notes": ["VASP then ran HSE06 on four of the defect's structures and on the perfect cell, with the atoms held. Those are the states that were stable in r²SCAN or might become so, and the hybrid hasn't tested any other charge. The valence-band top is the perfect cell's highest level, moved by r²SCAN's step from its k-point to the true top, and the gap of 3.0 eV is HSE06's by our DFT code.", "The study in r²SCAN has these doubts. The closed shell at a charge of 0 came out unstable beside a stable open one, from whose structure it wasn't started. So a lower form or spin of it may have been missed, and its energy and levels aren't settled. With the Fermi level at the conduction-band bottom, Na on Cd's site and a distant vacancy of Na together cost 1.1 eV less, so there this vacancy may turn into such a pair. By this method a hole also traps itself in the perfect crystal, by 0.41 eV, so no more than the rest of its depth binds it to the defect. The hybrid ran only on its structures, so a level beside a charge of 0 isn't settled here either.", "As the Fermi level rises through the gap, the defect's charge seems to go from +1 to −1, then −2. (+1/−1) isn't settled, and came out 1.06 eV above the valence-band top and 1.91 eV below the conduction-band bottom. It takes more than one electron at once (negative U), and there the charge 0 lies 0.25 eV higher. (−1/−2) lies 1.25 eV above the valence-band top and 1.72 eV below the conduction-band bottom.", "Counting from the valence-band top, the study from r²SCAN's energies, in the same gap, has (+1/−1) unsettled at 0.67 eV; (−1/−2) at 1.76 eV. That study's energy at a charge of −1 isn't plain r²SCAN's, whose self-interaction tends to spread a carrier. The trapped hole's energy is taken from its orbital, as calculated in the same structure without that carrier. Not all of that study's levels are settled.", "At a charge of −2, its 6 nearest O (at first 2.29 to 2.34 Å away) move about 0.1 Å outwards. At a charge of −1, with one unpaired electron and 81% of the atoms' spin on two O, its 6 nearest O (at first 2.29 to 2.34 Å away) move about 0.1 Å outwards. At a charge of +1, with one unpaired electron and 91% of the atoms' spin on two O, one O atom nearby moves 2.3 Å, into the empty site, and then has 1 O at 1.37 Å.", "At a charge of +1, HSE06 leaves a force of 1.4 eV/Å, net of any in the perfect cell, on an atom, so that state might gain up to some tenths of an eV by relaxing. With self-interaction taken out, the study in r²SCAN traps a hole 1.76 eV from the valence-band top, at a charge of −1. Methods can differ by half an eV or more on such a carrier, even on one structure.", "HSE06 often makes so wide a gap too narrow, by a few tenths of an eV or, in the widest, by over 2 eV, so levels may lie further from one edge or both than is given, and one just inside the true gap may be missed."]}, "run_times": {"this_property": ["Our DFT code, r²SCAN single point (12 atoms, 4×4×4 k-mesh): 8 s on 4 vCPUs (Intel Xeon).", "Our DFT code, HSE06 single point with band energies (12 atoms, 4×4×4 k-mesh, bands at 2 k-points): 63 s on 16 vCPUs (Intel Xeon).", "Our DFT code, r²SCAN single point with band energies (12 atoms, 135 k-points, bands at 4 k-points): 12 s on 4 vCPUs (Intel Xeon).", "Our DFT code, r²SCAN DFPT Γ-point phonons, permittivity and Born charges with their ground state (12 atoms, 96 k-points, further k-points of its own for the field's response): 64 s on 16 vCPUs (Intel Xeon).", "pydefect, finite-size charge corrections, 38 runs: 2 to 5 s each on 4 vCPUs, summing to 1.8 min.", "Its runs, timed or not, include those on the perfect crystal, and the semilocal search for the defect's structures."]}}